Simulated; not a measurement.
{"formula": "Tb2S3", "space_group": "Pnma", "property": "band gap under pressure", "method": {"name": "r²SCAN, from cells of slightly less and more volume with the shape and atoms relaxed, at 0 K", "program": "our DFT code", "known_error": "In our tests of r²SCAN on nine mostly stiff crystals without moments, the gap's dE/d ln V was on average 1.0 eV from the measured one and its dE/dP 7 meV per GPa, though a soft crystal's error per GPa can be many times that; none of those tests used our PAW files with 4f in the core."}, "notes": ["With 4f held in the core, the band edges are those of the other electrons, and the real crystal may have a 4f level between them.", "The remaining notes are on the crystal's structure and ground state.", "Tb is calculated as trivalent, with its 4f electrons held in the core, so their moment and levels are left out. Its PAW file is pslibrary's, regenerated with an added f projector that was set by agreement with VASP."], "values": {"gap_slope_with_pressure_meV_per_GPa": -39.0, "gap_slope_with_log_volume_eV": 3.29, "least_direct_gap_slope_with_log_volume_eV": 3.29, "hydrostatic_bulk_modulus_GPa": 84.4}, "structure": {"cell": {"a": 10.676, "b": 3.886, "c": 10.503}, "sites": [["Tb", "4c", 0.01, 0.25, 0.1866], ["Tb", "4c", 0.1919, 0.25, 0.504], ["S", "4c", 0.1193, 0.25, 0.9444], ["S", "4c", 0.2724, 0.25, 0.1961], ["S", "4c", 0.454, 0.25, 0.8731]], "relaxed_in": "r²SCAN", "starting_structure": "a calculated one from the Materials Project"}, "ground_state": {"method": "r²SCAN", "program": "our DFT code", "energy_above_hull_meV_per_atom": 0, "band_gap_eV": 0.88, "magnetic_order_without_4f_moments": "none"}, "notes_on_the_results": {"notes": ["With 2% less and more volume (steps of 0.02 in ln V), and the shape and atoms relaxed, the pressure changes by +1.77 and −1.61 GPa, which is a bulk modulus of 84.4 GPa. Each 1% of volume changes a by 0.24%, b by 0.28% and c by 0.48%.", "The r²SCAN gap changes by −65 meV when squeezed and by +67 meV when stretched, so dE/d ln V is 3.29 eV and dE/dP is −39.0 meV per GPa.", "The gap stays direct, so the least direct gap has nearly the same slope.", "The remaining notes are on the crystal's structure and ground state.", "At its size, the gap in r²SCAN is typically 20 to 40% too narrow, by our tests, and can be under half the real one."]}, "run_times": {"this_property": ["Our DFT code, r²SCAN relaxation in a fixed cell, 6 runs (20 atoms, 90 k-points): from 17 s (3 steps) to 25 s (4 steps) on 16 vCPUs (AMD EPYC), summing to 2.0 min.", "Our DFT code, r²SCAN single point with band energies, 3 runs (20 atoms, bands at 24 k-points): from 11 s to 13 s (both of those: 72 k-points) on 16 vCPUs (AMD EPYC), summing to 36 s.", "Together these used 42 vCPU-minutes."]}}